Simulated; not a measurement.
{"formula": "ZrCl3", "space_group": "P6_3/mcm", "property": "a calculation that gave no result", "of": "the formation energy and the cohesive energy", "method": {"name": "the RPA on formation and cohesion, starting from the crystal as relaxed in r²SCAN+rVV10", "program": "VASP 6.6.1", "in_general": "Exact exchange plus correlation in the random-phase approximation (RPA), on r²SCAN's orbitals, for the relaxed crystal, its elements and most free atoms, without vibrations. It takes metals and magnets. In our tests it missed 41 measured formation enthalpies by 0.05 eV per atom on average, and r²SCAN by 0.07. Twelve light insulators' cohesive energies were 0.1 to 0.4 eV per atom below the measurements in Goldzak et al. (2022). VASP gives the exchange and correlation energies. In a second check, our DFT code repeats them for the crystal and most elements, but no free atom. Our own scripts combine and extrapolate runs with several cutoffs, k-meshes, boxes and frozen cores.", "caveats": ["This is the usual hexagonal ZrCl₃. We have no sound measured structure of a monoclinic one."]}, "notes": ["Its times may leave out other runs that it had begun."], "structure": {"cell": {"a": 6.343, "c": 6.018}, "sites": [["Zr", "2b", 0, 0, 0], ["Cl", "6g", 0.3236, 0, 0.25]], "relaxed_in": "r²SCAN+rVV10", "starting_structure": "a calculated one from the Materials Project"}, "notes_on_the_results": {"notes": ["Started afresh, as the RPA's runs are, r²SCAN didn't reach the state that it was relaxed in. It changed one Zr atom's moment from 0.1 to 0.0 μB and the cell's net moment from 0.2 to 0.0 μB."]}, "run_times": {"this_calculation": ["Choice of k-meshes: 1 s on 4 vCPUs (AMD EPYC).", "VASP, r²SCAN ground state, 2 runs (8 atoms, spin-polarised): 27 s (2×2×2 k-mesh) and 6.6 min (12×12×12 k-mesh) on 16 vCPUs (Intel Xeon).", "Together these used 1.9 vCPU-hours."]}}